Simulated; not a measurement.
{"formula": "CsCdP3O9", "space_group": "Pnma", "property": "point defect", "of": {"defect": "interstitial Cd"}, "method": {"name": "r²SCAN supercell at one k-point, searched from several starting structures in PBEsol, relaxed in VASP, given its energies by single points in our DFT code, corrected for its size, and set against HSE06's band edges", "program": "VASP 6.6.1 for the supercells' structures, with our DFT code for their energies, our DFT code for the band edges and the permittivity, and pydefect 0.10.1 for the correction", "known_error": "This sort of defect wasn't checked systematically, but donors' levels deeper than 0.1 eV were 0.4 eV from measured ones on average, and anion vacancies' 0.6 eV; formation energies were 0.5 eV off for Schottky and Frenkel pairs, nearly all in halides, and a like calculation of neutral oxygen vacancies was 0.8 eV off. All those tests but the oxygen vacancies' had VASP's energies for the supercells, and not our DFT code's. The cells weren't relaxed again in our DFT code, which would usually change the energies only slightly. A capture's relaxation and emission peak are more sensitive to that."}, "notes": ["Charges from +2 to 0 were calculated, in a supercell of 112 atoms whose images lie 12.2 Å apart. There, at one mean-value k-point, away from Γ, VASP relaxed eight defect structures with PBEsol, and then, with r²SCAN, the best at each charge that the defect held. A relaxation stops, often at its first step in the second functional, once it is predicted to gain under 4 meV more in the first or 8 meV in the second, and that gain is counted. One that runs out of steps may have up to 50 meV left. The size correction (after Kumagai and Oba) uses a static permittivity of 5.2 to 6.8 by axis.", "The remaining notes are on the crystal's structure and ground state.", "The gap in r²SCAN is typically 20 to 30% too narrow, by our tests."], "caution": "Some of these results are doubtful; see the notes after them.", "structure": {"cell": {"a": 9.622, "b": 7.533, "c": 12.69}, "sites": [["Cs", "4c", 0.1141, 0.25, 0.0838], ["Cd", "4c", 0.4857, 0.25, 0.7212], ["P", "4c", 0.2042, 0.25, 0.5412], ["P", "8d", 0.2479, 0.0517, 0.3506], ["O", "4c", 0.0966, 0.25, 0.6237], ["O", "4c", 0.293, 0.25, 0.3159], ["O", "4c", 0.3553, 0.25, 0.5681], ["O", "8d", 0.121, 0.049, 0.8679], ["O", "8d", 0.1431, 0.5143, 0.2744], ["O", "8d", 0.1735, 0.0852, 0.4624]], "relaxed_in": "r²SCAN", "starting_structure": "a measured one from the Crystallography Open Database"}, "values": {"host_band_gap_eV": 6.42, "stable_charges": [2, 1, 0], "further_charges_may_be_stable": true, "transition_levels": [{"charges": "+2/+1", "above_valence_band_eV": 2.87, "below_conduction_band_eV": 3.56}, {"charges": "+1/0", "above_valence_band_eV": 3.46, "below_conduction_band_eV": 2.96}], "formation_energy_with_fermi_level_at_valence_band_top_eV": {"+2": -4.3, "+1": -1.43, "0": 2.03}, "formation_energy_with_fermi_level_in_mid_gap_eV": 1.78, "growth_for_these_energies": {"favours_the_defect": "most", "chemical_potentials_from_elements_at_0_K_eV": {"Cd": -0.43}, "in_equilibrium_with": ["solid CsPO₃ from the Materials Project", "solid CdP₂ from the Materials Project", "solid Cd₂P₂O₇ from the Materials Project"]}, "opposite_growth": {"chemical_potentials_from_elements_at_0_K_eV": {"Cd": -3.76}, "in_equilibrium_with": ["O₂ gas at 1000 K and 1 bar", "solid CdP₄O₁₁ from the Materials Project", "solid Cs₂P₄O₁₁ from our own calculations"], "adds_to_formation_energy_eV": 3.33}, "unpaired_electrons": {"+2": 0, "+1": 1, "0": 0}, "capture_of_a_carrier": {"charge_before": 0, "captures": "hole", "zero_phonon_line_eV": 3.46, "relaxation_energy_eV": 1.48, "mean_phonon_energy_meV": null, "huang_rhys_factor": null, "classical_barrier_to_nonradiative_capture_eV": null, "emission_peak_if_radiative_eV": 1.98, "emission_width_at_300_K_eV": 0.71}}, "ground_state": {"method": "r²SCAN", "program": "our DFT code", "energy_above_hull_meV_per_atom": 0, "magnetic_order": "none"}, "notes_on_the_results": {"notes": ["Aligned by the mean electrostatic potential, HSE06's valence-band top lies 0.84 eV below r²SCAN's, and its conduction-band bottom 0.32 eV above r²SCAN's, whose gap is 5.26 eV with the supercell's settings. Unless it is said below, a deep level stays put while those edges move, so its depth changes by that edge's shift.", "The formation energies and levels are from single points in our DFT code with r²SCAN, at the same k-point, on the structures that VASP relaxed: the perfect cell's and the defect's at charges of +2, +1 and 0. The elements' energies are our DFT code's too, as the chemical potentials are. The structures, the spins, the orbitals that decide which states count and the relaxation that follows a capture are VASP's. So are r²SCAN's own gap and band edges above, and the energy by which the perfect crystal traps a carrier, which therefore compares only roughly with the energies here.", "At a charge of +2, it has 4 O at 2.20 to 2.25 Å, and one Cs atom has moved 2.7 Å away from it. At a charge of +1, with one unpaired electron and 68% of the atoms' spin on one Cd, it has 5 O at 2.34 to 2.80 Å, and one Cs atom has moved 2.7 Å away from it. At a charge of 0, it has 9 O at 2.92 to 3.54 Å, 1 Cs at 3.40 Å and 2 P at 3.41 to 3.48 Å.", "From its element at 0 K, whatever else that would form, it costs 0.43 eV less.", "At a charge of 0 the defect can capture a hole from the valence-band top, which frees 3.46 eV. The atoms then rearrange, by 56.3 amu^½ Å in mass-weighted distance, and give 1.48 eV to phonons, so the emission peaks at 1.98 eV. Of that relaxation, 0.43 eV is the correction for the cell's size, mostly for the ions' polarisation beyond it. The motion and its forces are only those within the cell. An atom moves by 1.5 Å or more, so that distance is too long if a like site lies nearer. By the forces that set off that motion, the phonons' mean energy is 38 meV, and so the Huang–Rhys factor is 39. That makes the band 0.56 eV wide at half its height in the cold, and 0.71 eV at 300 K. The two states' parabolas cross 0.66 eV up, which is the classical barrier to capture without light. Any error in HSE06's gap passes into these energies. One pair of parabolas doesn't describe so long a move, so the phonons' energy, the Huang–Rhys factor and the barrier can't be trusted. The hole is taken from its band's edge, though by this method it first traps itself in this crystal, by 0.93 eV, which would lower the zero-phonon line by as much. In our tests in GaN, this method's emission peaks were 0.15 to 0.9 eV too low.", "No run was made at a negative charge, since the search stops where PBEsol shows no level of the defect's own for more electrons, so such a state isn't ruled out.", "O₂ is taken as no richer than at 1000 K and 1 bar, and all else is at 0 K. With the Fermi level less than 2.15 eV above the valence-band top its energy is below zero, so it would form until it had pushed the Fermi level back.", "Each charge's spin was chosen at a k-point that splits degenerate levels, and in PBEsol unless another came close there, so a higher one may be the true one. Only its likeliest places were calculated, so a lower one may have been missed. At a charge of +2 and +1 it has pushed one Cs so far that it may have taken that atom's site, and left that atom as the interstitial. The two may then cost less apart. Only the nearest neighbours are listed, so longer bonds may be left out. HSE06 often makes so wide a gap too narrow, by a few tenths of an eV or, in the widest, by over 2 eV, so levels may lie further from one edge or both than is given, and one just inside the true gap may be missed. The edges' error also passes into the formation energies of charged states, and of those with a shallow or localised carrier."]}, "run_times": {"this_property": ["Our DFT code, r²SCAN single point (56 atoms, 12 k-points): 29 s on 4 vCPUs (AMD EPYC).", "Our DFT code, HSE06 single point with band energies (56 atoms, 8 k-points, bands at 1 k-point): 3.2 min on 32 vCPUs (AMD EPYC).", "Our DFT code, r²SCAN single point with band energies (56 atoms, 24 k-points, bands at 4 k-points): 18 s on 16 vCPUs (AMD EPYC).", "Our DFT code, r²SCAN DFPT Γ-point phonons, permittivity and Born charges with their ground state (56 atoms, 12 k-points, further k-points of its own for the field's response): 4.2 min on 16 vCPUs (AMD EPYC).", "pydefect, finite-size charge corrections, 10 runs: 2 to 4 s each on 4 vCPUs, summing to 27 s.", "Our DFT code, r²SCAN single point, 4 runs (1 k-point): from 1.8 min (112 atoms) to 4.7 min (113 atoms, spin-polarised, charged cell) on 4 vCPUs (Intel Xeon), summing to 11 min.", "Its runs, timed or not, include those on the perfect crystal, and any on an element, but not those behind its hull of competing phases."]}}